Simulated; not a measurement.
{"formula": "RhSeF", "space_group": "P3m1", "property": "dielectric response", "method": {"name": "r²SCAN perturbation theory for the field, and r²SCAN+rVV10 finite displacements for the vibrations, at 0 K", "program": "dft", "known_error": "In our tests against measurements, in r²SCAN, electronic permittivities over 5, in transition metals' compounds, were typically 16% too high (12 crystals), and static ones under 20 in those compounds were 13% off (10, mostly measured at room temperature)."}, "notes": ["In our tests on crystals that have gaps under 1.5 eV and no Pb or Bi, the electronic permittivity was up to 40% off.", "The indices and the reflectance, at normal incidence, hold well below the gap and above the vibrations, and the polarisability is by Clausius and Mossotti's relation. A single permittivity is a mean over directions, and the single index and the reflectance follow from the mean electronic permittivity. The principal indices are listed lowest first, and the birefringence is their spread.", "Tensors have x along a and y in the plane of a and b, and a Born tensor is that of the atom at its site's listed position, with a row for each direction of the field.", "The listed frequencies are harmonic, at Γ and transverse, with each degenerate set given once. Stability away from Γ wasn't calculated.", "The static permittivity is for a cell that keeps its shape, so it leaves out any part from a piezoelectric strain."], "caution": "The crystal's structure or ground state is in some doubt; see the notes after the results.", "structure": {"cell": {"a": 3.394, "c": 4.834}, "sites": [["Rh", "1a", 0, 0, 0], ["Se", "1b", "1/3", "2/3", 0.2677], ["F", "1c", "2/3", "1/3", 0.7602]], "relaxed_in": "r²SCAN+rVV10", "starting_structure": "a calculated one from the Open Quantum Materials Database"}, "values": {"static_permittivity": 15.4, "electronic_permittivity": 9.36, "ionic_permittivity": 6.0, "refractive_index": 3.06, "principal_refractive_indices": [2.158, 3.423, 3.423], "birefringence": 1.265, "reflectance_below_the_gap": 0.257, "electronic_polarisability_Å3_per_formula_unit": 8.47, "static_permittivity_tensor": [[20.0, 0, 0], [0, 20.0, 0], [0, 0, 6.13]], "electronic_permittivity_tensor": [[11.7, 0, 0], [0, 11.7, 0], [0, 0, 4.66]], "born_charges_e": [{"site": "Rh", "mean": 0.56, "tensor": [[0.5, 0, 0], [0, 0.5, 0], [0, 0, 0.67]]}, {"site": "Se", "mean": 1.57, "tensor": [[1.97, 0, 0], [0, 1.97, 0], [0, 0, 0.76]]}, {"site": "F", "mean": -2.13, "tensor": [[-2.47, 0, 0], [0, -2.47, 0], [0, 0, -1.44]]}], "infrared_active_frequencies_cm-1": [213, 277, 289, 352], "permittivity_that_each_adds": [5.4, 0.42, 0.1, 0.07], "other_optical_frequencies_cm-1": [], "highest_polar_longitudinal_frequency_cm-1": 365}, "ground_state": {"method": "r²SCAN+rVV10", "program": "dft", "energy_above_hull_meV_per_atom": 0, "magnetic_order": "none"}, "notes_on_the_results": {"notes": ["Of the 6.00 that the ions add to the mean permittivity, 5.40 comes from the vibration at 213 cm⁻¹ (kinetic energy 77% F and 23% Se). The polar vibrations' mean frequency, weighted by what each adds and taken over inverse squares, is 218 cm⁻¹.", "The lowest optical vibration's kinetic energy is 77% F and 23% Se, and the highest one's 47% Rh, 29% Se and 24% F.", "The remaining notes are on the crystal's structure and ground state.", "In our tests on compounds of Rh, Ir, Pd, Pt or Au with oxygen or a halogen, so narrow a gap in r²SCAN+rVV10 was typically 45 to 65% narrower than HSE06's, which may itself be too wide."]}, "run_times": {"this_property": ["r²SCAN+rVV10 finite-difference Γ-point phonons with their ground state (3 atoms, 384 k-points): 22 s on 4 vCPUs (AMD EPYC).", "r²SCAN DFPT permittivity and Born charges with their ground state (3 atoms, 384 k-points, further k-points of its own for the field's response): 13 s on 4 vCPUs (AMD EPYC).", "Together these used 2.3 vCPU-minutes."]}}